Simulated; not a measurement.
{"property": "hyperfine couplings of a paramagnetic defect, as ESR and ENDOR would see them", "host": "wurtzite AlN", "formula": "AlN", "defect": "Be on a site of Al next to Zn on a site of Al", "symbol": "Be_Al–Zn_Al", "charge": -1, "spin_S": "1/2", "method": "Every coupling is calculated by DFT, and not measured, in the plane-wave PAW program VASP 6.6.1 (a patched build), with the tensors as in Szász, Hornos, Marsman and Gali (Phys. Rev. B 88, 075202). Each is under its method's name: the screened hybrid HSE06; DD-PBE0, an unscreened hybrid with a share of 1/ε∞ = 0.236 of exact exchange (with ε∞ from r²SCAN in our DFT code); the meta-GGA r²SCAN; or the GGA PBEsol. With less exact exchange a trapped carrier tends to spread further. The cell has 160 sites, on r²SCAN's lattice from our DFT code, with the Γ point alone, a cutoff of 400 eV and the PAW files Al_GW, Be_sv, N and Zn_GW. The starting structure and the spin came from an earlier search over sites, shapes and spins, in r²SCAN and HSE06 in our DFT code. HSE06 relaxed it at that spin, aiming at forces under 0.05 eV/Å. Each method was then made self-consistent at that one structure and spin, from HSE06's orbitals. To show the one k-point's error, which is probably smaller in the hybrids, PBEsol was also run on a 2×2×2 Monkhorst–Pack mesh. The contact term includes VASP's perturbative term for the core's polarisation at N, which VASP finds with a GGA's potential in every method. It leaves out the frozen core's polarisation at Al and Zn. The calculation is scalar-relativistic, with no spin–orbit coupling, and so has no g shift and no orbital term. It has no vibrations either. Nuclear spins, moments and abundances are from EasySpin's table, after Stone (IAEA INDC(NDS)-0658 and 0650). For Zn the quadrupole moment is from Stone's later table (INDC(NDS)-0833).", "lab_check": "For nuclei other than transition-metal guests' own, the method passed its check against 73 measured couplings of 45 centres: HSE06's median error in a coupling's size was 7%, with 65 within 30%. DD-PBE0's was 7%, r²SCAN's 10% and PBEsol's 19%. HSE06's median error in 16 measured quadrupole couplings' sizes was 8%, and 58 of 71 centres had the point group of their source's model. Signs weren't checked, and many of the measured values were read from abstracts or from others' tables. Another 8 measured centres have no finished calculation.", "known_error": "In tests in HSE06 on a few centres, the largest coupling of the atom with the most spin changed by up to 7% in a cell twice as large (5 centres, in SiC, AlN, Si₃N₄ and HfO₂), by up to 3% with a higher cutoff and finer grids (9 centres), and by under 1% when relaxed further (10). In the first two of those tests, weaker couplings changed by up to 11% and 6%. All of those were at the Γ point. For five more centres in smaller cells of InGaZnO₄, In₂O₃ and ZnO, three of them at a mean-value point, the higher cutoff and finer grids changed none by over 4%. In narrower gaps the spin reaches further, and the errors are larger: for Se⁺ in Si, in PBEsol, 512 sites on a mesh changed the nearest Si's coupling by about 20%, and a weaker one by over a factor of two. Each PAW file was tested on a few small radicals or free ions, against all-electron X2C in PySCF in the same functional, with the coupling's operator by our own code. Each isotope below has VASP's error in a for the worst test with s-like spin, and for the worst with pure p or d spin, whose a comes from polarisation alone, where there was such a test. Those errors are percentages of the all-electron HSE06 value, and a positive one lies on the side away from zero. With p or d spin, much of r²SCAN's and PBEsol's difference from HSE06 in a is this error in the core's treatment, so b and the atoms' spins compare the functionals more fairly. The field gradients weren't tested in that way. Quadrupole couplings of B, Zn, Ga, Ge and In may be somewhat off. Searching 61 defects again, with three times the random moves, found a lower state at 7 of their 183 stable charges (4%).", "definitions": "Couplings are for H = S·A·I, with the state's whole spin S, and include the sign of the isotope's magnetic moment. The isotropic part a is the contact term. The axial part b is half of the dipolar principal value of largest size, so an axial tensor has a + 2b along its axis and a − b across it. At g = 2, 28.0 MHz splits a line by 1 mT. Vzz is the electric field gradient's principal value of largest size, and η is |Vxx − Vyy|/|Vzz|. In the methods other than HSE06, b and Vzz are from the principal values whose axes lie nearest to HSE06's. An atom's spin is the net spin, in electrons, of all the space that is nearer to it than to any other atom, so a vacancy's is shared among its neighbours. The parts by angular momentum are those within its PAW sphere, which misses much of a diffuse orbital and can take in some of a neighbour's. Places are in Å from the defect's middle. They and the axes are in the Cartesian frame of the primitive cell below. A small v is a vacancy.", "notes": ["The a of Zn is rough here, as it leaves out the core's polarisation. VASP's term for that is 11% of it in PBEsol.", "The quadrupole coupling of Al may be somewhat too small, through its PAW file.", "The quadrupole coupling of Be may be somewhat too large, through its PAW file.", "In r²SCAN the a of Be is a little rough. "], "structure_in_HSE06": {"in_words": "One Be lies on a 4-fold site of Al, with 4 N at 1.80 to 1.84 Å. One Zn lies on a 4-fold site of Al, with 4 N at 1.96 to 2.24 Å. Those two atoms are 3.19 Å apart.", "atoms_as_element_x_y_z_spin": ["Be 0.00 0.92 1.31 -0.01", "Zn 0.00 -0.92 -1.31 0.05", "N -1.51 1.72 0.73 0.00", "N 1.51 1.72 0.73 0.00", "N 0.00 -0.85 0.93 0.65", "N 0.00 0.84 3.15 0.09", "N 0.00 0.97 -1.84 0.03", "N -1.65 -1.90 -1.81 0.04", "N 1.65 -1.90 -1.81 0.04"]}, "spin_on_all_atoms_by_element": {"HSE06": {"Al": 0.01, "Be": -0.01, "N": 0.95, "Zn": 0.05}, "DD-PBE0": {"Al": 0.01, "Be": -0.01, "N": 0.95, "Zn": 0.05}, "r²SCAN": {"Al": 0.01, "Be": -0.01, "N": 0.94, "Zn": 0.05}, "PBEsol": {"Al": 0.03, "Be": 0.0, "N": 0.91, "Zn": 0.06}, "PBEsol on the mesh": {"Al": 0.03, "Be": 0.0, "N": 0.91, "Zn": 0.06}}, "isotopes": {"⁶⁷Zn": {"I": "5/2", "γ/2π_MHz/T": 2.669, "Q_barn": 0.122, "natural_abundance_percent": 4.1, "tests_on_radicals": {"with s-like spin": {"all_electron_a_in_HSE06_MHz": 577, "VASP's_error_percent": {"HSE06": -2, "r²SCAN": -1, "PBEsol": 0}}, "VASP's_error_in_b_in_HSE06_percent": 3}}, "⁹Be": {"I": "3/2", "γ/2π_MHz/T": -5.983, "Q_barn": 0.0529, "natural_abundance_percent": 100.0, "tests_on_radicals": {"with s-like spin": {"all_electron_a_in_HSE06_MHz": -180, "VASP's_error_percent": {"HSE06": 0, "r²SCAN": -8, "PBEsol": 1}}, "VASP's_error_in_b_in_HSE06_percent": -4}}, "¹⁴N": {"I": "1", "γ/2π_MHz/T": 3.078, "Q_barn": 0.02044, "natural_abundance_percent": 99.632, "tests_on_radicals": {"with s-like spin": {"all_electron_a_in_HSE06_MHz": 127, "VASP's_error_percent": {"HSE06": 2, "r²SCAN": 13, "PBEsol": 5}}, "with pure p spin": {"all_electron_a_in_HSE06_MHz": 26.2, "VASP's_error_percent": {"HSE06": 6, "r²SCAN": 67, "PBEsol": 22}}, "VASP's_error_in_b_in_HSE06_percent": 3}}, "²⁷Al": {"I": "5/2", "γ/2π_MHz/T": 11.103, "Q_barn": 0.1466, "natural_abundance_percent": 100.0, "tests_on_radicals": {"with s-like spin": {"all_electron_a_in_HSE06_MHz": 640, "VASP's_error_percent": {"HSE06": -1, "r²SCAN": -5, "PBEsol": 0}}, "with pure p spin": {"all_electron_a_in_HSE06_MHz": -118, "VASP's_error_percent": {"HSE06": 4, "r²SCAN": 11, "PBEsol": -4}}, "VASP's_error_in_b_in_HSE06_percent": 0}}}, "about_the_shells": "No symmetry was imposed on the runs. The approximate point group has those of the crystal's operations that keep the nearby atoms within 0.07 Å (0.2 Å in a flexible network, if its bonds match), and the main spins and their couplings within 15%, in HSE06 or on a mesh if one was run. Spins and tensors are averaged over it, since the supercell and its k-point often have less symmetry than the defect. Where they split like nuclei by more than that, the group found is too low. A shell is the nuclei of one element that lie about as far from the defect's middle and whose principal values match within about 5% of the largest, by symmetry or by chance. Its values are their mean, and its place, neighbours and axis are those of one of them. Only the defect's own atoms, those with the most spin and the most strongly coupled are given, and none that lies nearly as close to the defect's image in the next cell. The values are for one frozen structure, whose spin can be gathered on fewer atoms than ESR finds. A real centre that hops or tunnels between like distortions shows their average, and one on another of the host's sites may differ.", "approximate_point_group": "Cs", "shells": [{"nucleus": "⁶⁷Zn", "count": 1, "role": "the defect's own", "place_Å": "0.00 -0.92 -1.31", "from_the_nearest_atom_with_the_most_spin_Å": 2.24, "neighbours": "4 N at 1.96 to 2.24 Å", "spin_on_each_atom": {"HSE06": 0.049, "DD-PBE0": 0.05, "r²SCAN": 0.054, "PBEsol": 0.061, "PBEsol on the mesh": 0.062}, "spin_in_its_sphere_in_HSE06": {"s": -0.01, "p": 0.022, "d": 0.034}, "isotropic_a_MHz": {"HSE06": -45.6, "DD-PBE0": -45.6, "r²SCAN": -45.4, "PBEsol": -22.1, "PBEsol on the mesh": -22.6}, "axial_b_MHz": {"HSE06": 8.39, "DD-PBE0": 8.46, "r²SCAN": 8.92, "PBEsol": 8.63, "PBEsol on the mesh": 8.81}, "principal_values_in_HSE06_MHz": [-54.1, -53.8, -28.8], "axis_of_b_in_HSE06": "0.00 0.00 1.00", "quadrupole_coupling_eQVzz/h_MHz": {"HSE06": 41.1, "DD-PBE0": 41.2, "r²SCAN": 40.6, "PBEsol": 37.6, "PBEsol on the mesh": 38.0}, "η_in_HSE06": 0.11}, {"nucleus": "⁹Be", "count": 1, "role": "the defect's own", "place_Å": "0.00 0.92 1.31", "from_the_nearest_atom_with_the_most_spin_Å": 1.81, "neighbours": "4 N at 1.80 to 1.84 Å", "spin_on_each_atom": {"HSE06": -0.006, "DD-PBE0": -0.006, "r²SCAN": -0.006, "PBEsol": 0.0, "PBEsol on the mesh": 0.0}, "spin_in_its_sphere_in_HSE06": {"s": -0.003, "p": -0.005}, "isotropic_a_MHz": {"HSE06": 4.04, "DD-PBE0": 4.0, "r²SCAN": 4.28, "PBEsol": 2.79, "PBEsol on the mesh": 2.8}, "axial_b_MHz": {"HSE06": -0.87, "DD-PBE0": -0.86, "r²SCAN": -0.73, "PBEsol": -0.55, "PBEsol on the mesh": -0.58}, "principal_values_in_HSE06_MHz": [5.28, 4.55, 2.31], "axis_of_b_in_HSE06": "0.00 0.98 0.19", "quadrupole_coupling_eQVzz/h_MHz": {"HSE06": 0.32, "DD-PBE0": 0.31, "r²SCAN": 0.31, "PBEsol": 0.32, "PBEsol on the mesh": 0.31}, "η_in_HSE06": 0.51}, {"nucleus": "¹⁴N", "count": 1, "role": "the one with the most spin in HSE06", "place_Å": "0.00 -0.85 0.93", "neighbours": "1 Be at 1.81 Å, 2 Al at 1.90 Å and 1 Zn at 2.24 Å", "spin_on_each_atom": {"HSE06": 0.654, "DD-PBE0": 0.651, "r²SCAN": 0.596, "PBEsol": 0.484, "PBEsol on the mesh": 0.495}, "spin_in_its_sphere_in_HSE06": {"s": 0.015, "p": 0.427}, "isotropic_a_MHz": {"HSE06": 17.6, "DD-PBE0": 16.8, "r²SCAN": 35.5, "PBEsol": 12.4, "PBEsol on the mesh": 12.8}, "core's_part_of_a_in_HSE06_MHz": -30.7, "axial_b_MHz": {"HSE06": 30.8, "DD-PBE0": 30.7, "r²SCAN": 28.8, "PBEsol": 22.7, "PBEsol on the mesh": 23.2}, "principal_values_in_HSE06_MHz": [79.2, -13.3, -13.2], "axis_of_b_in_HSE06": "0.00 0.07 1.00", "quadrupole_coupling_eQVzz/h_MHz": {"HSE06": 5.76, "DD-PBE0": 5.75, "r²SCAN": 5.34, "PBEsol": 4.52, "PBEsol on the mesh": 4.59}, "η_in_HSE06": 0.02}, {"nucleus": "²⁷Al", "count": 2, "place_Å": "1.58 -1.83 1.29", "from_the_nearest_atom_with_the_most_spin_Å": 1.9, "neighbours": "4 N at 1.87 to 1.90 Å", "spin_on_each_atom": {"HSE06": -0.001, "DD-PBE0": -0.001, "r²SCAN": -0.002, "PBEsol": 0.001, "PBEsol on the mesh": 0.001}, "spin_in_its_sphere_in_HSE06": {"s": -0.003, "p": -0.004, "d": 0.004}, "isotropic_a_MHz": {"HSE06": -25.6, "DD-PBE0": -25.4, "r²SCAN": -24.3, "PBEsol": -18.7, "PBEsol on the mesh": -19.1}, "axial_b_MHz": {"HSE06": 0.92, "DD-PBE0": 0.92, "r²SCAN": 0.66, "PBEsol": 0.68, "PBEsol on the mesh": 0.71}, "principal_values_in_HSE06_MHz": [-26.7, -26.3, -23.7], "axis_of_b_in_HSE06": "0.82 -0.56 -0.08", "quadrupole_coupling_eQVzz/h_MHz": {"HSE06": 3.58, "DD-PBE0": 3.58, "r²SCAN": 3.52, "PBEsol": 3.61, "PBEsol on the mesh": 3.58}, "η_in_HSE06": 0.52}, {"nucleus": "¹⁴N", "count": 1, "place_Å": "0.00 0.84 3.15", "from_the_nearest_atom_with_the_most_spin_Å": 2.78, "neighbours": "1 Be at 1.84 Å and 3 Al at 1.87 Å", "spin_on_each_atom": {"HSE06": 0.088, "DD-PBE0": 0.088, "r²SCAN": 0.098, "PBEsol": 0.111, "PBEsol on the mesh": 0.111}, "spin_in_its_sphere_in_HSE06": {"s": 0.005, "p": 0.063}, "isotropic_a_MHz": {"HSE06": 10.4, "DD-PBE0": 10.2, "r²SCAN": 12.4, "PBEsol": 8.79, "PBEsol on the mesh": 8.61}, "core's_part_of_a_in_HSE06_MHz": -4.49, "axial_b_MHz": {"HSE06": 4.68, "DD-PBE0": 4.68, "r²SCAN": 5.15, "PBEsol": 5.54, "PBEsol on the mesh": 5.5}, "principal_values_in_HSE06_MHz": [19.7, 5.72, 5.65], "axis_of_b_in_HSE06": "0.00 0.48 0.88", "quadrupole_coupling_eQVzz/h_MHz": {"HSE06": 0.73, "DD-PBE0": 0.72, "r²SCAN": 0.8, "PBEsol": 0.95, "PBEsol on the mesh": 0.9}, "η_in_HSE06": 0.17}, {"nucleus": "¹⁴N", "count": 2, "place_Å": "-1.65 -1.90 -1.81", "from_the_nearest_atom_with_the_most_spin_Å": 3.36, "neighbours": "3 Al at 1.85 to 1.88 Å and 1 Zn at 1.98 Å", "spin_on_each_atom": {"HSE06": 0.038, "DD-PBE0": 0.039, "r²SCAN": 0.042, "PBEsol": 0.044, "PBEsol on the mesh": 0.044}, "spin_in_its_sphere_in_HSE06": {"s": 0.001, "p": 0.028}, "isotropic_a_MHz": {"HSE06": 1.91, "DD-PBE0": 1.86, "r²SCAN": 2.72, "PBEsol": 1.22, "PBEsol on the mesh": 1.19}, "core's_part_of_a_in_HSE06_MHz": -2.04, "axial_b_MHz": {"HSE06": 2.15, "DD-PBE0": 2.16, "r²SCAN": 2.34, "PBEsol": 2.3, "PBEsol on the mesh": 2.28}, "principal_values_in_HSE06_MHz": [6.22, -0.26, -0.23], "axis_of_b_in_HSE06": "0.52 0.30 0.80", "quadrupole_coupling_eQVzz/h_MHz": {"HSE06": 0.85, "DD-PBE0": 0.86, "r²SCAN": 0.89, "PBEsol": 0.87, "PBEsol on the mesh": 0.89}, "η_in_HSE06": 0.43}, {"nucleus": "¹⁴N", "count": 2, "place_Å": "1.56 -1.85 3.19", "from_the_nearest_atom_with_the_most_spin_Å": 2.92, "neighbours": "4 Al at 1.88 to 1.90 Å", "spin_on_each_atom": {"HSE06": 0.03, "DD-PBE0": 0.03, "r²SCAN": 0.032, "PBEsol": 0.034, "PBEsol on the mesh": 0.034}, "spin_in_its_sphere_in_HSE06": {"s": 0.001, "p": 0.022}, "isotropic_a_MHz": {"HSE06": 2.27, "DD-PBE0": 2.23, "r²SCAN": 2.9, "PBEsol": 1.57, "PBEsol on the mesh": 1.47}, "core's_part_of_a_in_HSE06_MHz": -1.62, "axial_b_MHz": {"HSE06": 1.78, "DD-PBE0": 1.78, "r²SCAN": 1.88, "PBEsol": 1.87, "PBEsol on the mesh": 1.85}, "principal_values_in_HSE06_MHz": [5.82, 0.52, 0.48], "axis_of_b_in_HSE06": "0.49 -0.29 0.82", "quadrupole_coupling_eQVzz/h_MHz": {"HSE06": 0.15, "DD-PBE0": 0.15, "r²SCAN": 0.14, "PBEsol": 0.17, "PBEsol on the mesh": 0.14}, "η_in_HSE06": 0.29}, {"nucleus": "¹⁴N", "count": 1, "place_Å": "0.00 0.97 -1.84", "from_the_nearest_atom_with_the_most_spin_Å": 3.32, "neighbours": "3 Al at 1.85 to 1.86 Å and 1 Zn at 1.96 Å", "spin_on_each_atom": {"HSE06": 0.035, "DD-PBE0": 0.035, "r²SCAN": 0.04, "PBEsol": 0.044, "PBEsol on the mesh": 0.045}, "spin_in_its_sphere_in_HSE06": {"s": 0.001, "p": 0.025}, "isotropic_a_MHz": {"HSE06": 1.3, "DD-PBE0": 1.25, "r²SCAN": 2.16, "PBEsol": 0.85, "PBEsol on the mesh": 1.0}, "core's_part_of_a_in_HSE06_MHz": -1.82, "axial_b_MHz": {"HSE06": 1.95, "DD-PBE0": 1.96, "r²SCAN": 2.23, "PBEsol": 2.31, "PBEsol on the mesh": 2.35}, "principal_values_in_HSE06_MHz": [5.2, -0.66, -0.64], "axis_of_b_in_HSE06": "0.00 -0.61 0.79", "quadrupole_coupling_eQVzz/h_MHz": {"HSE06": 0.83, "DD-PBE0": 0.84, "r²SCAN": 0.9, "PBEsol": 0.91, "PBEsol on the mesh": 0.89}, "η_in_HSE06": 0.38}], "agreement_between_methods": {"about": "Each is against HSE06. The overlap is 1 − Σ|s − s′|/Σ(|s| + |s′|) over all atoms, and is 1 where their spins are the same. The counts and the mean are over the shells above that have a principal value of 5 MHz or more in HSE06, and the mean is of the changes' sizes, in the principal value whose axis lies nearest to that of HSE06's largest. DD-PBE0 has nearly HSE06's share of exact exchange in this host, so their agreement is little test.", "DD-PBE0": {"overlap_of_the_atoms'_spins": 1.0, "shells_with_the_same_sign_of_a": "8 of 8", "same_strongest_shell": true, "mean_change_in_the_largest_principal_value_percent": 1}, "r²SCAN": {"overlap_of_the_atoms'_spins": 0.94, "shells_with_the_same_sign_of_a": "8 of 8", "same_strongest_shell": true, "mean_change_in_the_largest_principal_value_percent": 13}, "PBEsol": {"overlap_of_the_atoms'_spins": 0.83, "shells_with_the_same_sign_of_a": "8 of 8", "same_strongest_shell": true, "mean_change_in_the_largest_principal_value_percent": 18}}, "host_crystal": {"space_group": "P6_3mc", "primitive_cell_Å": ["3.1071 0.0000 0.0000", "-1.5536 2.6908 0.0000", "0.0000 0.0000 4.9789"], "supercell_matrix": [[-4, 0, 0], [1, -2, 2], [2, 5, 0]], "nearest_image_Å": 12.4}, "run_times": ["a rough start in PBEsol or PBEsol+U, an HSE06 relaxation, and the couplings in HSE06 and then in the three other methods, and in PBEsol on a mesh, in VASP (160 atoms): 4,975 s on 16 vCPUs (Intel Xeon)."]}